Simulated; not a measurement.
{"formula": "AgMg2F5", "space_group": "Cmcm", "property": "Seebeck coefficient against doping and temperature", "of": {"carriers": "electrons"}, "method": {"name": "Boltzmann equation at a constant relaxation time, on HSE06's bands with spin–orbit coupling, as our own script fitted them to its levels and r²SCAN's", "program": "The DFT code and BoltzTraP2 26.3.1", "known_error": "In our only tests with gaps over 1 eV in r²SCAN, on three oxides and TiCoSb, whose gaps reach 2.2 eV, it fell short of all 14 measured coefficients, typically by a third. Our checks add no k-points between the lines that a note describes, so a value can occasionally be off by several times what they show, above all where many bands cross near an edge, as in a supercell."}, "notes": ["Each mass is that of one parabolic band with as many electrons and the same conductivity or Seebeck coefficient.", "The values without an axis are for grains of all orientations side by side.", "While one sign of carrier conducts, the coefficient depends on how the relaxation time changes with energy, and not on its length. The second set of values has scattering in proportion to the density of states, which in doped crystals missed measurements by more, nearly always falling short, and sometimes had the wrong sign.", "The highest power factor is sought among the dopings of 10¹⁷ to 10²¹ per cm³ that give the coefficient the carriers' own sign, and leave the Fermi level within 0.5 eV of the gap.", "Doping only moves the Fermi level in the static crystal's bands, which is crude at 10²¹ per cm³. Phonon drag and polarons are left out, and whether the crystal can be so doped or so heated isn't calculated.", "The remaining notes are on the crystal's structure and ground state.", "r²SCAN puts Cu's and Ag's filled d levels too high, so such a compound's gap is typically 1 to 2 eV too narrow, and can close."], "caution": "Some of these results are doubtful; see the notes after them.", "structure": {"cell": {"a": 3.897, "b": 10.141, "c": 10.009}, "sites": [["Ag", "4c", 0, 0.0675, 0.25], ["Mg", "8f", 0, 0.357, 0.0604], ["F", "4c", 0, 0.308, 0.25], ["F", "8f", 0, 0.1759, 0.5348], ["F", "8f", 0, 0.4547, 0.6134]], "relaxed_in": "r²SCAN", "starting_structure": "a calculated one from the Alexandria database"}, "values": {"net_doping_per_cm3": [1e+18, 1e+19, 1e+20, 1e+21], "seebeck_coefficient_microvolt_per_K": {"300 K": [-422, -230, -77, null], "600 K": [-512, -316, -137, null], "900 K": [-565, -368, -182, null]}, "seebeck_coefficient_with_scattering_by_density_of_states_microvolt_per_K": {"300 K": [-378, -189, -52, null], "600 K": [-466, -271, -101, null], "900 K": [-518, -321, -140, null]}, "seebeck_coefficient_by_axis_microvolt_per_K": {"a": {"300 K": [-422, -230, -78, null], "600 K": [-512, -316, -138, null], "900 K": [-566, -368, -182, null]}, "b": {"300 K": [-422, -230, -77, null], "600 K": [-512, -316, -137, null], "900 K": [-565, -368, -181, null]}, "c": {"300 K": [-422, -229, -77, null], "600 K": [-512, -315, -137, null], "900 K": [-565, -368, -182, null]}}, "conductivity_over_relaxation_time_1e18_per_ohm_m_s": {"300 K": [0.049, 0.49, 4.7, null], "600 K": [0.048, 0.48, 4.7, null], "900 K": [0.047, 0.47, 4.6, null]}, "conductivity_over_relaxation_time_by_axis_1e18_per_ohm_m_s": {"a": {"300 K": [0.054, 0.54, 5.3, null], "600 K": [0.053, 0.53, 5.2, null], "900 K": [0.052, 0.52, 5.1, null]}, "b": {"300 K": [0.045, 0.45, 4.4, null], "600 K": [0.044, 0.44, 4.3, null], "900 K": [0.043, 0.43, 4.2, null]}, "c": {"300 K": [0.047, 0.47, 4.6, null], "600 K": [0.046, 0.46, 4.5, null], "900 K": [0.046, 0.46, 4.5, null]}}, "fermi_level_above_the_conduction_band_bottom_eV": {"300 K": [-0.06, 0.01, 0.13, null], "600 K": [-0.18, -0.05, 0.11, null], "900 K": [-0.32, -0.13, 0.09, null]}, "conductivity_mass_in_electron_masses": {"300 K": [0.58, 0.58, 0.59, null], "600 K": [0.59, 0.59, 0.6, null], "900 K": [0.6, 0.6, 0.61, null]}, "seebeck_mass_in_electron_masses": {"300 K": [0.57, 0.57, 0.58, null], "600 K": [0.58, 0.58, 0.58, null], "900 K": [0.58, 0.58, 0.59, null]}, "highest_power_factor_over_relaxation_time_1e10_W_per_m_K2_s": {"300 K": 3.2, "600 K": 8.9, "900 K": 16}, "doping_at_that_power_factor_per_cm3": {"300 K": 4e+19, "600 K": 1e+20, "900 K": 2e+20}, "seebeck_coefficient_at_that_power_factor_microvolt_per_K": {"300 K": -129, "600 K": -130, "900 K": -131}, "gap_of_these_bands_eV": 4.23}, "ground_state": {"method": "r²SCAN", "program": "dft", "energy_above_hull_meV_per_atom": 51, "magnetic_order": "none"}, "notes_on_the_results": {"notes": ["The bands are r²SCAN's, corrected by a fit to HSE06's own levels at 41 k-points. Near the edges the fit misses a point that is left out of it by about 1 meV, on average.", "The bands have a gap of 4.23 eV, against a gap of 2.73 eV in r²SCAN with spin–orbit coupling.", "Within 0.3 eV of their bottom, the conduction bands have minima at Γ (one valley).", "The sums count the calculated bands' states within 1.2 eV of the band edges, with BoltzTraP2's limit on the Fermi function's argument (fd._FD_XMAX) set to 60. For the second set, our script finds the mean squared velocity at each energy in bins of 0.005 meV, on up to eight randomly shifted k-meshes.", "BoltzTraP2 interpolated the bands from 639 k-points that symmetry leaves distinct, and misses further points near the edges by about 1 meV. The crystal's lattice planes lie up to 10.0 Å apart, so each k-point near a band edge was put on a line of 16 across the zone, at right angles to those planes. As a check, the sums were repeated with lines of half as many, and with a Fourier series that is smoother from one line to the next, each time with other random shifts. That changes the given tables of Seebeck coefficients and conductivities by 2% or less, with a coefficient's size taken as at least 86 μV/K and at most 500.", "A null Seebeck coefficient at one doping is where the Fermi level would lie over 0.5 eV beyond the gap, which wasn't calculated."]}, "run_times": {"this_property": ["r²SCAN+SOC single point with band energies, 5 runs (16 atoms, 48 k-points): from 9 s (bands at 11 k-points) to 27 s (bands at 57 k-points) on 16 vCPUs (Intel Xeon), summing to 85 s.", "Gaussian-process model of a hybrid's correction to the bands, 3 runs: 1 to 2 s each on 4 vCPUs, summing to 4 s.", "HSE06+SOC single point with band energies, 3 runs (16 atoms, 24 k-points, light settings): from 62 s (bands at 9 k-points) to 2.2 min (bands at 12 k-points) on 16 vCPUs (Intel Xeon), summing to 4.7 min.", "r²SCAN+SOC single point with band energies, 5 runs (16 atoms, 48 k-points): from 19 s to 67 s (both of those: bands at 97 k-points) on 16 vCPUs (Intel Xeon), summing to 3.8 min.", "BoltzTraP2, band interpolation and Boltzmann transport, 3 runs (16 atoms, 8 bands): from 12 s (347 irreducible k-points) to 20 s (639 irreducible k-points) on 4 vCPUs (AMD EPYC), summing to 48 s.", "BoltzTraP2, band interpolation and search for valleys (16 atoms, 8 bands, 159 irreducible k-points): 3 s on 4 vCPUs (AMD EPYC).", "Together these used 2.7 vCPU-hours."]}}